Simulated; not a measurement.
{"formula": "MgSiF6", "space_group": "P-31c", "property": "relaxed structure and formation energy", "method": {"name": "r²SCAN", "program": "dft", "known_error": "On oxides and halides in our tests, it missed measured formation enthalpies by 0.07 eV per atom and volumes by 1% on average. Its competing phases and elements may have used any of our builds. Put on one zero, their energies agreed within 0.13 meV per atom in nine of ten, but about one magnetic run in fifty ended in another state."}, "notes": ["A learned potential took the relaxation's first steps, and DFT finished it. No distortion of lower symmetry was looked for, except any that an order of spins or orbitals brings, so the crystal may be unstable against one.", "The hull is built from a list of measured and predicted phases of these elements, in the same method. Most of those were relaxed by a learned potential and then loosely by DFT, which in a few left the potential's cell as it was.", "The formation energy is relative to hcp Mg, diamond Si and F₂ molecules.", "The gap of a halide in r²SCAN is typically 25 to 35% too narrow, by our tests."], "structure": {"cell": {"a": 4.737, "c": 8.745}, "sites": [["Mg", "2c", "1/3", "2/3", 0.25], ["Si", "2b", 0, 0, 0], ["F", "12i", 0.0309, 0.3057, 0.112]], "relaxed_in": "r²SCAN", "before_relaxation": {"source": "a calculated one from the Alexandria database", "space_group": "P-31c", "cell": {"a": 4.854, "c": 8.88}, "sites": [["Mg", "2c", "1/3", "2/3", 0.25], ["Si", "2b", 0, 0, 0], ["F", "12i", 0.041, 0.3067, 0.1115]]}}, "values": {"formation_energy_eV_per_atom": -3.59, "energy_above_hull_meV_per_atom": 21, "cohesive_energy_eV_per_atom": 5.05, "band_gap_eV": 8.89, "gap_is_direct": false, "least_direct_gap_eV": 8.92, "density_g_per_cm3": 3.25, "volume_Å3_per_atom": 10.62, "magnetic_order": "none", "dimensions_of_bonding": 3, "is_polar": false, "nearest_neighbours_Å": {"Si–F": 1.69, "Mg–F": 2.0}, "neighbours": {"Mg": "6 F at 2.00 Å [MgF₆ octahedron, angles 84 to 103°]", "Si": "6 F at 1.69 Å [SiF₆ octahedron]", "F": "1 Si at 1.69 Å and 1 Mg at 2.00 Å"}, "shortest_distances_of_other_pairs_Å": {"Mg–Si": 3.5}, "lowest_mixture_of_other_formulas": [{"formula": "SiF4", "space_group": "I-43m", "share_of_atoms": 0.625, "formation_energy_eV_per_atom": -3.381, "structure_is_from": "the Materials Project"}, {"formula": "MgF2", "space_group": "P4_2/mnm", "share_of_atoms": 0.375, "formation_energy_eV_per_atom": -3.835, "structure_is_from": "the Materials Project"}], "energy_above_that_mixture_meV_per_atom": -39}, "notes_on_the_results": {"notes": ["Through its 6 F, Mg shares corners with 6 Si. Through its 6 F, Si shares corners with 6 Mg.", "The crystal lies 21 meV per atom above another structure of this formula, one built by analogy with a form of MgSnF₆, in space group R-3. That structure has a formation energy of −3.611 eV per atom and 11.3 Å³ per atom, and is listed with 8 atoms in its primitive cell. On its own mesh of k-points, that structure's gap is 8.9 eV in r²SCAN.", "No moments survive from a start with parallel spins.", "The band gap is indirect, from M to Γ. The least direct gap lies at Γ."]}, "run_times": {"relaxation_and_ground_state": ["The learned potential PET-MAD, first guess at the structure, which DFT may not use (16 atoms): 11 s on 4 vCPUs (AMD EPYC).", "r²SCAN single point, 2 runs (16 atoms): 8 s (75 k-points, spin-polarised) and 12 s (320 k-points) on 4 vCPUs (AMD EPYC).", "r²SCAN relaxation (16 atoms, 75 k-points, 6 steps): 11 s on 4 vCPUs (AMD EPYC).", "r²SCAN single point with band energies, 2 runs (16 atoms, 75 k-points): 8 s (bands at 21 k-points) and 13 s (bands at 68 k-points) on 4 vCPUs (AMD EPYC).", "Together these used 4.2 vCPU-minutes."]}}